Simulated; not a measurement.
{"formula": "Ba2InGaO5", "space_group": "Cmc2_1", "property": "refractive index and optical absorption", "method": {"name": "r²SCAN by independent particles, moved to HSE06's gap, without excitons, local fields, phonons or spin–orbit coupling", "program": "dft", "known_error": "In our tests on 54 crystals with direct gaps over 1.2 eV, it missed the refractive index measured below the gap by 3% on average, while Abbe numbers were about a quarter too high, and absorption near the edge was often only half the measured."}, "notes": ["The onsets share the error of HSE06's gap. In our tests on 31 oxides and halides of Zn, Cd, Ga, In, Ge, Sn or Sb, HSE06's gap was nearly always narrower than the measured one, by 0.55 eV on average.", "The remaining notes are on the crystal's structure and ground state.", "The gap in r²SCAN is typically 20 to 30% too narrow, by our tests."], "caution": "The crystal's structure or ground state is in some doubt; see the notes after the results.", "values": {"refractive_index_at_long_wavelengths": 1.92, "electronic_permittivity": 3.69, "refractive_index_at_589_nm": 1.96, "refractive_index_at_589_nm_by_polarisation": {"along a": 1.99, "along b": 1.94, "along c": 1.95}, "birefringence_at_long_wavelengths": 0.05, "birefringence_at_589_nm": 0.051, "abbe_number": 32, "onset_of_direct_absorption_at_1_per_μm_eV": 3.88, "onset_above_band_gap_eV": 0.14, "onset_of_direct_absorption_at_10_per_μm_eV": 5.23, "direct_absorption_at_589_nm_per_μm": 0, "efficiency_of_an_ideal_solar_cell_0.5_μm_thick_by_direct_absorption_percent": 0.2}, "structure": {"cell": {"a": 3.409, "b": 15.148, "c": 11.095}, "sites": [["Ba", "4a", 0, 0.1105, 0], ["Ba", "4a", 0, 0.134, 0.3605], ["In", "4a", 0, 0.2115, 0.6504], ["Ga", "4a", 0, 0.4431, 0.2369], ["O", "4a", 0, 0.0524, 0.6568], ["O", "4a", 0, 0.2906, 0.0259], ["O", "4a", 0, 0.3217, 0.2791], ["O", "4a", 0, 0.3488, 0.6738], ["O", "4a", 0, 0.4998, 0.3803]], "relaxed_in": "r²SCAN", "starting_structure": "a calculated one from the Alexandria database"}, "ground_state": {"method": "r²SCAN", "program": "dft", "energy_above_hull_meV_per_atom": 90, "magnetic_order": "none"}, "notes_on_the_results": {"notes": ["Every transition is moved up by 0.99 eV, which makes the least direct gap 3.75 eV, as in HSE06. That is also its band gap, to within 0.02 eV.", "The transition across r²SCAN's least direct gap, at Γ, is weak: its Kane energy 2|p|²/m is 0.66 eV, as a mean over polarisations (2.0 along a, 0.00 along b and 0.00 along c). The first transition at that point whose mean Kane energy is 1 eV or more lies 0.19 eV higher.", "Some polarisation reaches 1 per μm at 3.79 eV, and at 3.95 eV all of them do, a spread of 0.16 eV. By axis, it is first reached at 3.79 eV along a, 3.95 eV along b and 3.87 eV along c.", "Up to 11 eV, the mean ε₂, smoothed by 0.1 eV, has a peak of 4.2 at 9.4 eV.", "The remaining notes are on the crystal's structure and ground state.", "The crystal lies 90 meV per atom above another structure of this formula, one from the Materials Project in space group Imma."]}, "run_times": {"this_property": ["HSE06 single point with band energies (18 atoms, 40 k-points, bands at 4 k-points): 35 s on 16 vCPUs (AMD EPYC).", "r²SCAN single point with independent-particle optics (18 atoms, 81 k-points, 155 bands, k·p interpolation between the k-points): 1.8 min on 4 vCPUs (AMD EPYC).", "r²SCAN single point with independent-particle optics (18 atoms, 81 k-points, 1 k-point for the optics, 50 empty bands): 57 s on 4 vCPUs (AMD EPYC).", "Together these used 20 vCPU-minutes."]}}